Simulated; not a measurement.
{"formula": "C10H8F3LiN4O", "space_group": "P-1", "property": "Bader charges", "method": {"name": "r²SCAN+rVV10, with Bader's analysis of the density", "program": "our DFT code", "known_error": "In our tests on over 100 crystals, our DFT code's and VASP's mean charges of an element differed by 0.01 e in the median, and by about 0.3 e at most, in perchlorates, where our DFT code's match a calculation with all the electrons."}, "notes": ["Sites are numbered by element in the order of the structure's list, and are given only where an element's atoms differ by 0.05 e or more.", "A Bader charge is not an oxidation state: in a salt it's usually smaller, and in an alloy it also counts how the atoms share the space.", "Our own script averages the atoms' charges, and gives any maximum of the density on a bond between two like atoms of a non-metal or metalloid to those atoms.", "The remaining notes are on the crystal's structure and ground state.", "The gap in r²SCAN+rVV10 is typically 20 to 30% too narrow, by our tests."], "values": {"mean_charges_e": {"Li": 0.91, "C": 0.71, "O": -1.15, "N": -1.27, "H": 0.03, "F": -0.68}, "charges_of_unlike_sites_e": {"C1": 0.01, "C2": 0.96, "C3": 0.46, "C4": 0.01, "C5": 0.64, "C6": 0.47, "C7": 0.95, "C8": 0.66, "C9": 1.86, "C10": 1.13, "N1": -1.33, "N2": -1.33, "N3": -1.25, "N4": -1.17}, "mean_basin_volumes_Å3": {"Li": 3.2, "C": 8.1, "O": 13.0, "N": 18.8, "H": 6.8, "F": 14.7}}, "structure": {"cell": {"a": 7.833, "b": 8.557, "c": 8.535, "alpha": 73.66, "beta": 86.89, "gamma": 88.79}, "sites": [["Li", "2i", 0.2482, 0.2399, 0.3362], ["C", "2i", 0.0678, 0.2692, 0.8758], ["C", "2i", 0.1114, 0.8282, 0.4721], ["C", "2i", 0.1565, 0.1736, 0.0284], ["C", "2i", 0.1489, 0.4403, 0.8331], ["C", "2i", 0.2747, 0.861, 0.3947], ["C", "2i", 0.2663, 0.4304, 0.9735], ["C", "2i", 0.3585, 0.587, 0.3575], ["C", "2i", 0.3878, 0.7514, 0.3459], ["C", "2i", 0.3772, 0.8835, 0.7919], ["C", "2i", 0.5011, 0.9818, 0.2853], ["O", "2i", 0.206, 0.2945, 0.1049], ["N", "2i", 0.0227, 0.2018, 0.4644], ["N", "2i", 0.3295, 0.4531, 0.3652], ["N", "2i", 0.3499, 0.0095, 0.355], ["N", "2i", 0.4674, 0.1692, 0.7235], ["H", "2i", 0.0699, 0.7245, 0.0981], ["H", "2i", 0.075, 0.0862, 0.1168], ["H", "2i", 0.0514, 0.5346, 0.8262], ["H", "2i", 0.0898, 0.2126, 0.7771], ["H", "2i", 0.222, 0.4683, 0.7163], ["H", "2i", 0.2715, 0.1125, -0.004], ["H", "2i", 0.2612, 0.5369, 0.0197], ["H", "2i", 0.3992, 0.4074, 0.9389], ["F", "2i", 0.2143, 0.9265, 0.7599], ["F", "2i", 0.3841, 0.8364, 0.9568], ["F", "2i", 0.4133, 0.7507, 0.7412]], "relaxed_in": "r²SCAN+rVV10", "starting_structure": "a measured one from the Crystallography Open Database"}, "ground_state": {"method": "r²SCAN+rVV10", "program": "our DFT code", "energy_above_hull_meV_per_atom": 360, "magnetic_order": "none"}, "run_times": {"this_property": ["Our DFT code, r²SCAN+rVV10 single point with Bader charges (54 atoms, 80 k-points): 39 s on 16 vCPUs (AMD EPYC)."]}}